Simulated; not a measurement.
{"formula": "Sc2Te3", "space_group": "Fddd", "property": "point defect", "of": {"defect": "interstitial H"}, "method": {"name": "r²SCAN+rVV10 supercell at one k-point, searched from several starting structures in PBEsol, corrected for its size, and set against HSE06's band edges, with the energies of the states that are stable or nearly so from a larger supercell of 120 atoms", "program": "VASP 6.6.1, with our DFT code for the band edges and the permittivity, and pydefect 0.10.1 for the correction", "known_error": "Hydrogen's levels were 0.07 eV from measured ones on average in eight semiconductors; formation energies were 0.5 eV off for Schottky and Frenkel pairs, nearly all in halides, and a like calculation of neutral oxygen vacancies was 0.8 eV off; those tests had no larger supercell."}, "notes": ["H₂ is taken as no richer than at 1000 K and 1 bar, and all else is at 0 K.", "Only its likeliest places were calculated, so a lower one may have been missed. Only the nearest neighbours are listed, so longer bonds may be left out.", "The remaining notes are on the crystal's structure and ground state.", "With spin–orbit coupling a gap in r²SCAN+rVV10 is usually too narrow, so it needn't be nearer the real one than the gap without."], "caution": "Some of these results are doubtful; see the notes after them.", "values": {"host_band_gap_eV": 0.6, "stable_charges": [1, -1], "transition_levels": [{"charges": "+1/-1", "above_valence_band_eV": 0.31, "below_conduction_band_eV": 0.29}], "formation_energy_with_fermi_level_at_valence_band_top_eV": {"+1": 1.47, "-1": 2.09}, "formation_energy_with_fermi_level_in_mid_gap_eV": 1.77, "growth_for_these_energies": {"favours_the_defect": "most", "chemical_potentials_from_elements_at_0_K_eV": {"H": -0.71}, "in_equilibrium_with": ["H₂ gas at 1000 K and 1 bar"]}}, "structure": {"origin_choice": 2, "cell": {"a": 8.255, "b": 11.661, "c": 24.681}, "sites": [["Sc", "16g", 0.125, 0.125, 0.0428], ["Sc", "16g", 0.125, 0.125, 0.3746], ["Te", "16e", 0.378, 0.125, 0.125], ["Te", "32h", 0.1247, 0.3749, 0.5419]], "relaxed_in": "r²SCAN+rVV10", "starting_structure": "a measured one from the Crystallography Open Database"}, "ground_state": {"method": "r²SCAN+rVV10", "program": "our DFT code", "energy_above_hull_meV_per_atom": 0, "magnetic_order": "none"}, "notes_on_the_results": {"notes": ["Charges from +1 to −1 were calculated, in a supercell of 60 atoms whose images lie 11.7 Å apart. There, at one mean-value k-point, away from Γ, VASP relaxed 15 defect structures with PBEsol, and then, with r²SCAN+rVV10, the best at each charge that the defect held. A relaxation stops, often at its first step in the second functional, once it is predicted to gain under 4 meV more in the first or 8 meV in the second, and that gain is counted. One that runs out of steps may have up to 50 meV left. The size correction (after Kumagai and Oba) uses a static permittivity of 22 to 23 by axis, from our DFT code's perturbation theory with r²SCAN. That functional gives this crystal a direct gap of only 0.26 eV, so the permittivity is a rough one, from a coarse k-mesh that avoids the points of high symmetry.", "Aligned by the mean electrostatic potential, HSE06's valence-band top lies 0.14 eV below r²SCAN+rVV10's, and its conduction-band bottom 0.22 eV above r²SCAN+rVV10's, whose gap is 0.24 eV with the supercell's settings. Spin–orbit coupling is left out, and may narrow that gap by up to a few tenths of an eV. Unless it is said below, a deep level stays put while those edges move, so its depth changes by that edge's shift.", "With r²SCAN+rVV10, VASP also relaxed the states that are stable or nearly so in a larger supercell, of 120 atoms whose images lie 16.0 Å apart, and corrected them likewise. That changed their energies by −0.01 eV at +1 and +0.03 eV at −1. The results include those changes, while the structures and any other state's energy are the first cell's. Counting from the valence-band top, the first cell alone gave (+1/−1) at 0.29 eV.", "The level (+1/−1) takes more than one electron at once (negative U), and there the charge 0 lies 0.28 eV higher by a hydrogen-like estimate.", "At a charge of +1, it has 2 Te at 1.93 to 1.98 Å. At a charge of −1, it has 3 Sc at 2.07 to 2.15 Å.", "Another form of this crystal is 1 meV per atom lower, so this one may be unstable to a distortion that this supercell can't hold.", "The remaining notes are on the crystal's structure and ground state.", "In r²SCAN+rVV10, a gap as narrow as this crystal's is often half the real one, or less."]}, "run_times": {"this_property": ["Our DFT code, r²SCAN single point (20 atoms, 25 k-points): 12 s on 4 vCPUs (AMD EPYC).", "Our DFT code, r²SCAN single point (20 atoms, 96 k-points): 12 s on 16 vCPUs (AMD EPYC).", "Our DFT code, r²SCAN single point with band energies, 2 runs (20 atoms, 48 k-points): 14 s (bands at 18 k-points) and 26 s (bands at 63 k-points) on 16 vCPUs (AMD EPYC).", "Our DFT code, HSE06 single point with band energies, 2 runs (20 atoms, 32 k-points): 2.6 min (bands at 4 k-points) and 3.7 min (bands at 1 k-point) on 32 vCPUs (AMD EPYC).", "Our DFT code, r²SCAN single point with band energies (20 atoms, 32 k-points, bands at 4 k-points): 3 s on one H100 GPU.", "Our DFT code, r²SCAN DFPT permittivity and Born charges with their ground state (20 atoms, 15 k-points): 76 s on one H100 GPU.", "Our DFT code, r²SCAN DFPT Γ-point phonons with their ground state (20 atoms, 15 k-points): 39 min on 16 vCPUs (AMD EPYC).", "pydefect, finite-size charge corrections, 16 runs: 2 s each on 4 vCPUs (Intel Xeon), summing to 32 s.", "Its runs, timed or not, include those on the perfect crystal, and any on an element, but not those behind its hull of competing phases."]}}